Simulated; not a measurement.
{"formula": "Ni2Si(P2O7)2", "space_group": "C2/c", "property": "electronic permittivity and Born charges", "method": {"name": "HSE06 perturbation theory, with the ions held, on the structure from r²SCAN+U (U = 2.4 eV on Ni), in its magnetic order", "program": "dft", "known_error": "In our tests of HSE06 on 15 magnetic insulators, beside four in which it gave no value or didn't finish, the electronic permittivity was typically 6% from the measured one, and no crystal's mean error was much over 10%, except in two compounds of Eu, whose values were 20 and 51% too high."}, "notes": ["The indices and the reflectance, at normal incidence, hold well below the gap and above the vibrations, and the polarisability is by Clausius and Mossotti's relation. A single permittivity is a mean over directions, and the single index and the reflectance follow from the mean electronic permittivity. The principal indices are listed lowest first, and the birefringence is their spread.", "Tensors have x along a and y in the plane of a and b, and a Born tensor is that of the atom at its site's listed position, with a row for each direction of the field. An element's sites are numbered in the structure's order.", "The structure's stability wasn't tested in HSE06.", "The remaining notes are on the crystal's structure and ground state.", "In our tests on oxides of divalent Mn or Ni, the gap in r²SCAN with a U was mostly too narrow, by up to 1.8 eV.", "r²SCAN+U can choose the wrong magnetic order, or give one to a crystal that really has none."], "values": {"electronic_permittivity": 2.65, "refractive_index": 1.63, "principal_refractive_indices": [1.613, 1.634, 1.635], "birefringence": 0.022, "reflectance_below_the_gap": 0.057, "electronic_polarisability_Å3_per_formula_unit": 20.9, "electronic_permittivity_tensor": [[2.6, 0, -0.01], [0, 2.67, 0], [-0.01, 0, 2.67]], "born_charges_e": [{"site": "Ni", "mean": 2.21, "tensor": [[2.01, 0.06, -0.02], [-0.23, 2.38, -0.04], [-0.13, 0.08, 2.23]]}, {"site": "Si", "mean": 3.89, "tensor": [[4.64, 0, 0.02], [0, 3.33, 0], [0.49, 0, 3.7]]}, {"site": "P1", "mean": 3.73, "tensor": [[3.77, 0.09, -0.46], [0.28, 3.56, 0.01], [-0.06, 0.17, 3.86]]}, {"site": "P2", "mean": 3.81, "tensor": [[3.57, 0.39, 0.38], [-0.13, 3.85, 0.08], [0.04, 0.11, 4.01]]}, {"site": "O1", "mean": -1.82, "tensor": [[-2.84, -0.56, 0.8], [-0.52, -1.21, 0.28], [0.68, 0.29, -1.4]]}, {"site": "O2", "mean": -1.92, "tensor": [[-2.06, -0.83, -1.03], [-0.68, -1.6, -0.74], [-1.09, -0.88, -2.08]]}, {"site": "O3", "mean": -1.75, "tensor": [[-1.22, 0.13, 0.52], [0.15, -1.25, -0.63], [0.53, -0.67, -2.8]]}, {"site": "O4", "mean": -1.47, "tensor": [[-1.3, 0.51, 0.1], [0.51, -2.06, -0.11], [0.04, -0.06, -1.04]]}, {"site": "O5", "mean": -1.53, "tensor": [[-1.35, -0.58, 0.15], [-0.42, -1.97, 0.44], [0.14, 0.44, -1.28]]}, {"site": "O6", "mean": -1.58, "tensor": [[-1.4, 0.43, -0.22], [0.39, -1.57, 0.01], [-0.31, 0.06, -1.79]]}, {"site": "O7", "mean": -1.62, "tensor": [[-1.49, -0.57, -0.22], [-0.63, -1.8, -0.21], [-0.09, -0.14, -1.57]]}]}, "structure": {"cell": {"a": 16.93, "b": 4.91, "c": 12.22, "beta": 103.63}, "sites": [["Ni", "8f", 0.2476, 0.1498, 0.129], ["Si", "4e", 0, 0.8385, 0.25], ["P", "8f", 0.1267, 0.3683, 0.6365], ["P", "8f", 0.1365, 0.1663, 0.4158], ["O", "8f", 0.0456, 0.353, 0.6776], ["O", "8f", 0.0642, 0.0299, 0.3318], ["O", "8f", 0.0955, 0.2172, 0.5186], ["O", "8f", 0.1442, 0.3404, 0.1201], ["O", "8f", 0.1544, 0.4305, 0.3678], ["O", "8f", 0.1946, 0.1968, 0.7073], ["O", "8f", 0.2056, 0.0318, 0.9553]], "relaxed_in": "r²SCAN+U (U = 2.4 eV on Ni)", "starting_structure": "a measured one from the Crystallography Open Database"}, "ground_state": {"method": "r²SCAN+U", "program": "dft", "energy_above_hull_meV_per_atom": 0, "magnetic_order": "antiferromagnetic"}, "run_times": {"this_property": ["HSE06 single point (42 atoms, 9 k-points, spin-polarised): 62 s on 16 vCPUs (AMD EPYC).", "HSE06 DFPT permittivity and Born charges with their ground state (42 atoms, 9 k-points, spin-polarised): 32 min on 32 vCPUs (AMD EPYC).", "Together these used 17 vCPU-hours."]}}